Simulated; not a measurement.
{"formula": "ScRu2Ga", "space_group": "P4/mmm", "property": "electric field gradients and quadrupole couplings", "method": {"name": "r²SCAN", "program": "dft", "known_error": "In our tests on 74 crystals, none a known magnet or with a U, 83 quadrupole couplings lay typically 10% from the measured ones, but small ones can be far off, and in four salts with nearly degenerate d orbitals Fe's Mössbauer splittings were mostly 1.6 to 3 times too large."}, "notes": ["The gradients are for atoms at rest. Vzz is the tensor's principal value of largest size. A coupling is the size of eQVzz/h, for the isotope's tabulated quadrupole moment Q (Stone, IAEA, INDC(NDS)-0833, 2021).", "The gradients are those of the magnetic state, whose order, uneven filling of the orbitals or slight distortion can give a site a gradient or an asymmetry that the structure's symmetry forbids. Where it makes a site's atoms differ, the largest is given. An NQR line leaves out the hyperfine field of that order, which would split it."], "caution": "Some of these results are doubtful; see the notes after them.", "values": {"sites": {"Sc": {"Vzz_1e21_V_per_m2": 0.58, "asymmetry": 0.0, "isotope": "45Sc", "quadrupole_coupling_size_MHz": 3.08, "highest_NQR_line_MHz": 0.661}, "Ru": {"Vzz_1e21_V_per_m2": -3.87, "asymmetry": 0.02, "isotope": "101Ru", "quadrupole_coupling_size_MHz": 43.0, "highest_NQR_line_MHz": 12.9}, "Ga": {"Vzz_1e21_V_per_m2": 3.77, "asymmetry": 0.0, "Vzz_axis": "along c", "isotope": "69Ga", "quadrupole_coupling_size_MHz": 15.6, "highest_NQR_line_MHz": 7.79}}}, "structure": {"cell": {"a": 4.31, "c": 3.173}, "sites": [["Sc", "1a", 0, 0, 0], ["Ru", "2e", 0, 0.5, 0.5], ["Ga", "1c", 0.5, 0.5, 0]], "relaxed_in": "r²SCAN", "starting_structure": "a calculated one from the Open Quantum Materials Database"}, "ground_state": {"method": "r²SCAN", "program": "dft", "energy_above_hull_meV_per_atom": 0, "magnetic_order": "ferromagnetic", "kind_of_order_is_decided_in_this_method": false}, "notes_on_the_results": {"notes": ["By Löwdin's projections, Ga's p orbital along the axis of Vzz holds 0.72 electrons, and the two across it 0.84 each on average. These counts move charge from anions to cations, so they compare only between sites with like neighbours, and to about 0.03 electron. In our tests an imbalance of under 0.2 electron followed the gradient poorly.", "At Sc and Ru, a coarser mesh of k-points may change the gradient by up to a quarter, or by 0.04 × 10²¹ V/m² where it is small.", "The remaining notes are on the crystal's structure and ground state.", "Learned potentials relaxed some other structures of this formula and put them higher, and DFT didn't calculate them, so one may still be lower.", "The magnetic order is undecided, since the lowest states are too close to rank with confidence. DFT often gives a metal weak moments that the real one lacks, so this one's may not be real."]}, "run_times": {"this_property": ["r²SCAN single point with electric field gradients, 2 runs (4 atoms, spin-polarised): 43 s (6,656 k-points) and 1.7 min (16,900 k-points) on 16 vCPUs (AMD EPYC).", "r²SCAN single point (4 atoms, 3,388 k-points, spin-polarised): 76 s on 4 vCPUs (AMD EPYC).", "Together these used 44 vCPU-minutes."]}}